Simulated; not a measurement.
{"formula": "Sc4C3", "space_group": "I-43d", "property": "core-level shift in X-ray photoemission", "of": {"line": "C 1s", "reference": "graphite, in space group 194"}, "method": {"name": "r²SCAN without spin–orbit coupling, with a core electron taken out of one atom in a supercell of 56 atoms, and the valence electrons relaxed (ΔSCF). Our own script subtracts the reference crystal's result", "program": "VASP 6.6.1, with our DFT code and pydefect 0.10.1 for a charged supercell's images", "known_error": "In our tests on 31 lines of mostly covalent crystals with a gap and no oxygen or halogen, it missed the measured shifts by 0.3 eV on average, usually too high, and by about 0.9 in diamond, AlN and ZnS, while in ionic oxides most shifts were about 1 eV too high."}, "notes": ["The hole leaves the supercell charged. The screening part includes a correction of +0.14 eV for its periodic images, with the electrons' permittivity of 16.2 that our DFT code gives in r²SCAN.", "Counted from the valence band's top, as the known error's measurements of such crystals are too, a shift tells as much of that top as of the atom's charge. Counted from the Fermi level, as most spectra are, the line would lie higher by up to that top's real distance from the conduction band. The top is r²SCAN's, whose error differs between kinds of state, so a small shift between two crystals with unlike tops may be the functional's.", "A positive shift is a higher binding energy than the reference's. The initial-state part is from the level's depth in the ground state, and the screening part is positive where the hole is screened less well than in the reference. Satellites, vibrations and surfaces are left out.", "The level's depth is from the crystal's own cell, and the screening part from two runs of the supercell with the same settings, with the hole and without. There the hole's atom is a species of its own, and the others may have softer PAW files.", "The reference was calculated at its measured structure.", "The remaining notes are on the crystal's structure and ground state.", "In an intermetallic compound, boride, carbide or silicide of a transition metal, the gap in r²SCAN can be too wide as well as too narrow."], "values": {"binding_energy_from_the_valence_band_top_eV": 281.5, "binding_energy_shift_eV": -2.9, "initial_state_part_eV": -1.71, "screening_part_eV": -1.19, "counted_from": "the valence band's top", "reference_counted_from": "the Fermi level"}, "structure": {"cell": {"a": 7.203}, "sites": [["Sc", "16c", 0.0491, 0.0491, 0.0491], ["C", "12a", 0.375, 0, 0.25]], "relaxed_in": "r²SCAN", "starting_structure": "a calculated one from the Materials Project"}, "ground_state": {"method": "r²SCAN", "program": "our DFT code", "energy_above_hull_meV_per_atom": 0, "magnetic_order": "none"}, "run_times": {"this_property": ["Our DFT code, r²SCAN DFPT permittivity and Born charges with their ground state (14 atoms, 6×6×6 k-mesh, 10×10×10 k-mesh for the density and further k-points of its own for the field's response): 33 s on 16 vCPUs (AMD EPYC).", "pydefect, image-charge correction: 3 s on 4 vCPUs (Intel Xeon).", "Its runs, timed or not, include those on its reference."]}}